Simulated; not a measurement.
{"material": "amorphous SiO₂/largely crystalline HfO₂ with an oxide layer of Te", "family": "dipole layers between amorphous silica and largely crystalline hafnia", "design": {"dopant": "Te", "codopant": null, "share": 50}, "added_cations_1e14_per_cm2": {"Te": 7.26}, "method": "Learned potentials made this structure. NEP89 quenched the two films, and PET-MAD relaxed them, and then, with every mass set to 25 u, melted the middle of the stack at 5000 K, held it at 3200 K for 4.5 ps, cooled it to 1400 K in 9 ps and then to 100 K, and relaxed it. r²SCAN at 500 eV (PAW, Γ point, dipole correction) then relaxed it for up to 12 steps, towards 0.12 eV/Å. Atoms tagged 0 stayed where the potentials put them, and those tagged 2 moved as one body. The undoped stacks' and crystalline oxides' values were calculated beforehand in the DFT code, with the same PAW files. A threshold shift is the vacuum step of a blank, which is the same stack with a layer of HfO₂, less this stack's.", "check_against_measurements": "This method missed its check: for six elements, differences between mean shifts were 0.32 V off, where 0.25 was allowed and predicting no change gives 0.44. That supports a large change's direction, and not its size. The other quantities are unchecked. No measured shift was compared for Te.", "limits": "There is no silicon channel, gate metal or fixed charge, and the layer was put at the interface by hand. The potentials have no explicit long-range electrostatics. PET-MAD's energies favour large dipoles more than r²SCAN's do, so it probably exaggerates differences between layers. The slab's free faces can set its gap. The melt's height is fixed by an assumed volume for each oxide, which the added thickness mostly repeats.", "note": "This is one small glass. Its step scatters from glass to glass by 0.6 to 1.2 V, depending on the layer, so only the mean of many is a prediction. A state's shares are as the DFT code divides it among the atoms, and another division would give other shares.", "zero_of_the_shifts": "The blank only adds HfO₂ to HfO₂, which should shift nothing, yet its vacuum step lies 0.26 ± 0.05 V from that of the stack with no layer, for an unknown cause. So the zero of these shifts is unsure by about that much, and those from the blank were mostly more negative than the measured ones.", "threshold_shift_of_all_cells_V": {"mean": -0.907, "standard_error": 0.072, "cells": 128, "mean_from_the_stack_with_no_layer": -0.642}, "r2SCAN": {"vacuum_step_hafnia_less_silica_eV": -0.691, "slab_gap_eV": 2.621, "highest_filled_state_shares": {"Si": 0.0, "O": 0.76, "Hf": 0.05, "Te": 0.19}, "lowest_empty_state_shares": {"Si": 0.01, "O": 0.42, "Hf": 0.01, "Te": 0.56}, "threshold_shift_V": -1.141, "largest_force_left_eV_per_angstrom": 0.391, "dopants": {"Te": {"effective_coordination_number": 3.33, "oxygen_bond_angstrom": 1.928, "share_of_its_oxygens_on_Si": 0.12, "share_of_its_oxygens_on_Hf": 0.62}}, "Si_O_Si_bridges": 46, "oxygens_on_one_Si": 4, "O_O_bonds": 0}, "structure_from_the_learned_potentials": {"cell_angstrom": [10.5, 10.5, 30.0], "elements": "Si O O O O Si O Si O O O O O O O O Si O O O O Si Si O Si Si Si Si O O O O O O O O O Si O O O Si Si O O O Si O Si Si Si Si O O Si O O O O O O O Si Si O O Si Si O Si O O Hf O O O Hf O O Hf O Hf Hf Hf O O O Hf Hf Hf O O O O O O O O O O O Hf O Hf Hf O O O Hf Hf O Hf O Hf O O O O O Hf Hf O O O O O Hf O O O O Hf Hf O Hf O O O O O O O Hf Hf O O Te O Te Te O O Te O Te O O O O Te O Te Te O O O O O", "tags": "111110011001101000000000011101110111111111001001100110110110101100000001212111111121211212121212122122221121111111212222212221112212211122221222111111111111111111111111", "positions_angstrom": [[1.496, 9.439, 11.376], [7.796, 5.637, 11.504], [8.364, 10.443, 13.047], [2.007, 7.876, 11.288], [3.877, 0.227, 10.071], [8.188, 0.898, 6.777], [1.486, 5.811, 5.128], [3.433, 1.03, 11.385], [10.345, 6.425, 11.464], [5.612, 6.841, 7.124], [10.018, 4.666, 8.387], [8.374, 3.552, 9.983], [9.213, 2.561, 13.915], [2.063, 1.444, 7.748], [8.641, 9.219, 10.489], [3.98, 1.221, 5.799], [5.26, 0.381, 6.37], [0.76, 6.857, 7.443], [5.217, 0.581, 7.97], [10.128, 4.132, 5.881], [8.543, 2.496, 7.104], [6.962, 6.324, 7.923], [1.515, 7.2, 6.037], [6.756, 0.891, 5.965], [4.861, 9.972, 9.079], [1.421, 6.349, 11.15], [9.698, 2.672, 10.382], [8.404, 1.584, 12.861], [9.312, 0.175, 5.803], [2.604, 2.426, 11.133], [6.565, 5.437, 9.238], [2.129, 5.146, 12.033], [3.102, 7.544, 6.251], [0.111, 9.436, 12.186], [5.938, 2.853, 20.634], [2.541, 10.409, 12.207], [6.226, 9.425, 9.737], [8.925, 4.068, 14.6], [1.328, 10.225, 9.961], [10.421, 1.808, 9.201], [5.975, 3.729, 11.172], [5.561, 2.816, 12.474], [1.259, 4.335, 5.841], [4.125, 8.691, 8.386], [1.638, 5.813, 9.65], [7.865, 5.227, 7.058], [2.407, 1.551, 6.118], [8.598, 7.813, 12.751], [8.998, 6.285, 12.351], [0.943, 5.465, 8.264], [9.067, 4.085, 7.136], [7.719, 9.178, 9.14], [4.781, 1.445, 12.105], [0.387, 9.993, 7.667], [9.005, 9.249, 12.092], [5.972, 8.063, 18.877], [1.448, 0.438, 5.422], [9.084, 1.594, 11.407], [1.834, 3.021, 13.562], [7.754, 7.709, 8.356], [0.285, 3.514, 11.266], [8.077, 10.421, 8.122], [7.173, 4.566, 10.466], [1.749, 3.534, 11.991], [0.643, 8.482, 5.484], [5.111, 9.277, 6.046], [0.287, 9.986, 6.044], [4.492, 8.036, 6.929], [2.027, 2.975, 5.384], [0.948, 0.635, 8.668], [1.867, 4.512, 7.344], [9.891, 4.26, 15.871], [8.383, 9.666, 23.334], [9.689, 9.67, 15.502], [4.502, 9.659, 24.82], [3.458, 2.584, 21.161], [10.056, 0.975, 20.733], [6.252, 0.854, 19.197], [9.532, 1.507, 16.769], [0.113, 3.155, 17.305], [4.262, 9.516, 16.977], [4.747, 7.949, 20.825], [0.548, 0.905, 24.431], [1.996, 6.083, 19.413], [7.268, 0.917, 23.05], [5.964, 6.302, 20.961], [3.376, 6.282, 21.136], [5.8, 0.912, 24.444], [7.35, 6.255, 19.418], [3.14, 6.15, 23.34], [0.643, 6.045, 20.903], [1.693, 9.652, 24.858], [8.63, 9.6, 21.223], [4.502, 6.154, 24.821], [8.667, 2.566, 21.268], [1.695, 6.15, 24.858], [0.156, 7.25, 16.16], [6.948, 6.166, 24.872], [1.698, 2.651, 24.857], [9.733, 2.79, 19.097], [4.552, 4.41, 22.856], [0.551, 7.903, 24.435], [4.549, 0.907, 22.859], [0.55, 4.403, 24.434], [2.061, 9.664, 19.498], [3.22, 4.423, 19.417], [4.506, 2.662, 24.813], [2.814, 7.738, 14.913], [7.622, 2.454, 19.36], [9.994, 7.862, 20.776], [3.966, 1.494, 15.118], [4.941, 0.968, 20.714], [0.997, 0.858, 19.24], [9.901, 4.35, 20.6], [9.795, 0.917, 22.847], [3.353, 9.533, 21.147], [9.8, 7.911, 22.851], [4.553, 7.902, 22.862], [9.753, 9.666, 24.805], [5.799, 4.412, 24.446], [8.386, 6.166, 23.339], [5.021, 9.52, 14.282], [7.271, 7.914, 23.054], [6.948, 2.664, 24.866], [6.945, 9.664, 24.863], [0.904, 7.891, 19.172], [4.815, 4.57, 20.64], [5.931, 9.609, 20.97], [2.022, 0.902, 23.043], [9.754, 6.161, 24.812], [8.666, 6.225, 21.191], [8.384, 2.667, 23.335], [3.138, 9.653, 23.341], [8.592, 7.913, 19.256], [7.41, 9.662, 19.487], [0.615, 4.768, 18.683], [9.797, 4.414, 22.85], [2.026, 7.901, 23.05], [7.27, 4.419, 23.055], [2.022, 4.402, 23.044], [8.712, 0.653, 19.29], [9.756, 2.662, 24.807], [5.801, 7.91, 24.448], [3.138, 2.654, 23.336], [7.379, 4.232, 15.049], [7.612, 9.791, 17.31], [8.249, 0.407, 15.958], [4.642, 3.635, 13.505], [2.236, 2.506, 19.604], [3.191, 3.199, 14.975], [6.946, 2.203, 13.023], [0.863, 2.761, 21.026], [1.764, 6.382, 15.585], [3.501, 7.879, 19.051], [3.486, 9.967, 15.066], [2.623, 6.325, 17.267], [1.861, 2.787, 16.42], [7.085, 3.009, 17.466], [1.582, 9.559, 17.28], [10.358, 8.861, 17.192], [3.471, 0.864, 19.314], [4.637, 7.735, 17.465], [6.384, 4.603, 16.741], [8.117, 4.471, 19.572], [5.639, 5.125, 18.781], [9.319, 5.286, 13.582], [0.648, 9.645, 20.952], [7.524, 5.999, 17.285]]}, "structure_after_r2SCAN": {"cell_angstrom": [10.5, 10.5, 30.0], "elements": "Si O O O O Si O Si O O O O O O O O Si O O O O Si Si O Si Si Si Si O O O O O O O O O Si O O O Si Si O O O Si O Si Si Si Si O O Si O O O O O O O Si Si O O Si Si O Si O O Hf O O O Hf O O Hf O Hf Hf Hf O O O Hf Hf Hf O O O O O O O O O O O Hf O Hf Hf O O O Hf Hf O Hf O Hf O O O O O Hf Hf O O O O O Hf O O O O Hf Hf O Hf O O O O O O O Hf Hf O O Te O Te Te O O Te O Te O O O O Te O Te Te O O O O O", "tags": "111110011001101000000000011101110111111111001001100110110110101100000001212111111121211212121212122122221121111111212222212221112212211122221222111111111111111111111111", "positions_angstrom": [[1.511, 9.416, 11.361], [7.811, 5.607, 11.5], [8.388, 10.383, 13.012], [2.034, 7.85, 11.286], [3.861, 0.218, 10.049], [8.188, 0.898, 6.777], [1.486, 5.811, 5.128], [3.429, 1.017, 11.365], [10.361, 6.4, 11.427], [5.612, 6.841, 7.124], [10.018, 4.666, 8.387], [8.383, 3.54, 9.972], [9.285, 2.484, 13.816], [2.063, 1.444, 7.748], [8.65, 9.171, 10.477], [3.98, 1.221, 5.799], [5.26, 0.381, 6.37], [0.76, 6.857, 7.443], [5.217, 0.581, 7.97], [10.128, 4.132, 5.881], [8.543, 2.496, 7.104], [6.962, 6.324, 7.923], [1.515, 7.2, 6.037], [6.756, 0.891, 5.965], [4.861, 9.972, 9.079], [1.438, 6.324, 11.136], [9.694, 2.643, 10.371], [8.423, 1.518, 12.811], [9.312, 0.175, 5.803], [2.614, 2.411, 11.086], [6.574, 5.43, 9.235], [2.126, 5.109, 12.022], [3.102, 7.544, 6.251], [0.127, 9.393, 12.162], [6.053, 2.572, 20.485], [2.561, 10.381, 12.187], [6.23, 9.433, 9.735], [9.024, 3.971, 14.533], [1.326, 10.217, 9.955], [10.424, 1.812, 9.172], [5.986, 3.703, 11.168], [5.585, 2.77, 12.462], [1.259, 4.335, 5.841], [4.125, 8.691, 8.386], [1.666, 5.797, 9.636], [7.865, 5.227, 7.058], [2.407, 1.551, 6.118], [8.625, 7.757, 12.75], [9.03, 6.233, 12.338], [0.943, 5.465, 8.264], [9.067, 4.085, 7.136], [7.721, 9.174, 9.139], [4.785, 1.408, 12.082], [0.387, 9.993, 7.667], [9.026, 9.185, 12.076], [6.114, 7.794, 18.745], [1.448, 0.438, 5.422], [9.066, 1.527, 11.34], [1.897, 2.938, 13.527], [7.754, 7.709, 8.356], [0.285, 3.461, 11.271], [8.077, 10.421, 8.122], [7.179, 4.548, 10.462], [1.758, 3.489, 11.981], [0.643, 8.482, 5.484], [5.111, 9.277, 6.046], [0.287, 9.986, 6.044], [4.492, 8.036, 6.929], [2.027, 2.975, 5.384], [0.948, 0.635, 8.668], [1.867, 4.512, 7.344], [10.025, 4.127, 15.781], [8.519, 9.38, 23.193], [9.802, 9.463, 15.337], [4.638, 9.374, 24.679], [3.588, 2.302, 21.001], [10.181, 0.7, 20.601], [6.376, 0.562, 19.047], [9.578, 1.308, 16.598], [0.189, 2.933, 17.184], [4.438, 9.268, 16.891], [4.877, 7.672, 20.695], [0.684, 0.619, 24.29], [2.113, 5.797, 19.263], [7.404, 0.632, 22.91], [6.099, 6.025, 20.823], [3.512, 6.007, 20.99], [5.936, 0.626, 24.303], [7.5, 5.986, 19.3], [3.276, 5.864, 23.199], [0.796, 5.741, 20.778], [1.83, 9.366, 24.717], [8.775, 9.324, 21.085], [4.639, 5.868, 24.68], [8.794, 2.29, 21.122], [1.831, 5.864, 24.718], [0.755, 7.294, 15.213], [7.084, 5.88, 24.731], [1.834, 2.365, 24.716], [9.861, 2.512, 18.958], [4.689, 4.124, 22.715], [0.687, 7.617, 24.294], [4.685, 0.622, 22.718], [0.686, 4.117, 24.293], [2.149, 9.371, 19.346], [3.352, 4.155, 19.259], [4.642, 2.376, 24.672], [3.621, 7.426, 14.857], [7.73, 2.186, 19.225], [10.149, 7.575, 20.638], [4.08, 1.3, 15.059], [5.06, 0.674, 20.562], [1.13, 0.59, 19.122], [10.032, 4.07, 20.473], [9.932, 0.631, 22.706], [3.476, 9.241, 20.984], [9.936, 7.625, 22.71], [4.689, 7.616, 22.721], [9.889, 9.38, 24.664], [5.935, 4.126, 24.305], [8.522, 5.88, 23.199], [5.586, 9.556, 14.354], [7.407, 7.628, 22.913], [7.084, 2.378, 24.725], [7.081, 9.378, 24.722], [1.06, 7.598, 19.074], [4.926, 4.296, 20.502], [6.065, 9.326, 20.84], [2.158, 0.617, 22.902], [9.89, 5.875, 24.672], [8.812, 5.939, 21.046], [8.52, 2.381, 23.194], [3.275, 9.368, 23.2], [8.75, 7.641, 19.129], [7.569, 9.384, 19.374], [0.727, 4.506, 18.539], [9.933, 4.128, 22.709], [2.162, 7.615, 22.909], [7.406, 4.133, 22.914], [2.158, 4.116, 22.904], [8.83, 0.4, 19.167], [9.892, 2.376, 24.666], [5.937, 7.624, 24.308], [3.274, 2.368, 23.195], [7.478, 4.094, 14.967], [7.884, 9.439, 17.214], [8.341, 0.136, 15.874], [4.667, 3.558, 13.515], [2.358, 2.212, 19.45], [3.234, 2.975, 14.976], [6.966, 2.13, 12.984], [1.004, 2.485, 20.882], [2.296, 6.174, 15.192], [3.64, 7.589, 18.874], [3.928, 9.748, 14.957], [2.655, 6.11, 17.03], [1.892, 2.428, 16.28], [7.179, 2.766, 17.332], [1.554, 9.283, 17.128], [10.535, 8.32, 16.716], [3.588, 0.577, 19.168], [4.809, 7.471, 17.349], [6.464, 4.364, 16.649], [8.249, 4.197, 19.426], [5.771, 4.861, 18.65], [9.388, 5.21, 13.53], [0.781, 9.368, 20.823], [7.618, 5.754, 17.166]]}, "run_times": ["melt and quench of 2 cells with the learned potential PET-MAD, 64 runs (168 atoms): 2,813 to 6,024 s each on 4 vCPUs (AMD EPYC, Intel Xeon).", "r²SCAN relaxation, 128 runs (168 atoms): 122 to 810 s each on 16 vCPUs (AMD EPYC, Intel Xeon).", "HSE06 single point, 4 runs (168 atoms): 427 to 714 s each on 16 vCPUs (AMD EPYC, Intel Xeon)."]}